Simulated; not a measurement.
{"formula": "EuOs2P2", "space_group": "I4/mmm", "property": "magnetic moments under pressure", "method": {"name": "r²SCAN, from cells of slightly less and more volume with the shape and atoms relaxed, at 0 K", "program": "dft", "known_error": "In our tests of r²SCAN on three strongly magnetic metals, the net moment's fall with pressure was within 12% of the measured one in two of them, but three times too small in YFe₂, and in 29 crystals whose d ln m/d ln V was 1 or more, another meta-GGA found no magnetic order in half, and typically differed by a factor of two in the rest."}, "notes": ["The values leave out spin–orbit coupling.", "The remaining notes are on the crystal's structure and ground state.", "A real form can lie above another if it is made at high pressure or temperature. DFT can also misrank two forms, as r²SCAN puts rutile above anatase, and hcp Co above bcc.", "r²SCAN puts Eu's filled 4f levels too high, which narrows the gap of a compound of divalent Eu or closes it, and its volume can be 5% too small.", "r²SCAN can choose the wrong magnetic order in a metal."], "caution": "The crystal's structure or ground state is in some doubt; see the notes after the results.", "structure": {"cell": {"a": 4.055, "c": 10.739}, "sites": [["Eu", "2a", 0, 0, 0], ["Os", "4d", 0, 0.5, 0.25], ["P", "4e", 0, 0, 0.3562]], "relaxed_in": "r²SCAN", "starting_structure": "a calculated one from the Materials Project"}, "values": {"log_moment_slope_with_log_volume": 0.01, "hydrostatic_bulk_modulus_GPa": 67.4}, "ground_state": {"method": "r²SCAN", "program": "dft", "energy_above_hull_meV_per_atom": 8, "magnetic_order": "ferromagnetic"}, "notes_on_the_results": {"notes": ["With 2% less and more volume (steps of 0.02 in ln V), and the shape and atoms relaxed, in the same magnetic order, the pressure changes by +1.31 and −1.39 GPa, which is a bulk modulus of 67.4 GPa. Each 1% of volume changes a by 0.06% and c by 0.88%.", "The integral of the spin density's size, which is 1.43 μB per atom, changes by −0.02% when squeezed and by +0.04% when stretched, so d ln m/d ln V is 0.01. The net moment changes by −0.004 and +0.013 μB per formula unit.", "The remaining notes are on the crystal's structure and ground state.", "The crystal lies 8 meV per atom above another structure of this formula, one from our own calculations in space group Fddd."]}, "run_times": {"this_property": ["r²SCAN relaxation in a fixed cell, 5 runs (5 atoms, 972 k-points, spin-polarised): from 10 s (1 step) to 15 s (3 steps) on 16 vCPUs (AMD EPYC), summing to 62 s."]}}